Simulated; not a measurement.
{"formula": "CaInF3", "space_group": "R3m", "property": "electronic permittivity and Born charges", "method": {"name": "HSE06 perturbation theory, with the ions held, on the structure from r²SCAN", "program": "dft", "known_error": "In our tests of HSE06 on 19 crystals without moments, the electronic permittivity was typically 2% from the measured one, and at worst 35% too low."}, "notes": ["The indices and the reflectance, at normal incidence, hold well below the gap and above the vibrations, and the polarisability is by Clausius and Mossotti's relation. A single permittivity is a mean over directions, and the single index and the reflectance follow from the mean electronic permittivity. The principal indices are listed lowest first, and the birefringence is their spread.", "Tensors have x along a and y in the plane of a and b, and a Born tensor is that of the atom at its site's listed position, with a row for each direction of the field.", "The structure's stability wasn't tested in HSE06.", "The remaining notes are on the crystal's structure and ground state.", "The gap of a halide in r²SCAN is typically 25 to 35% too narrow, by our tests."], "values": {"electronic_permittivity": 2.96, "refractive_index": 1.72, "principal_refractive_indices": [1.713, 1.713, 1.74], "birefringence": 0.027, "reflectance_below_the_gap": 0.07, "electronic_polarisability_Å3_per_formula_unit": 8.3, "electronic_permittivity_tensor": [[2.93, 0, 0], [0, 2.93, 0], [0, 0, 3.03]], "born_charges_e": [{"site": "Ca", "mean": 2.55, "tensor": [[2.56, 0, 0], [0, 2.56, 0], [0, 0, 2.54]]}, {"site": "In", "mean": 1.74, "tensor": [[1.55, 0, 0], [0, 1.55, 0], [0, 0, 2.12]]}, {"site": "F", "mean": -1.43, "tensor": [[-1.49, 0.21, -0.29], [0.21, -1.25, 0.17], [-0.25, 0.15, -1.55]]}]}, "structure": {"cell": {"a": 6.429, "c": 7.362}, "sites": [["Ca", "3a", 0, 0, 0], ["In", "3a", 0, 0, 0.4591], ["F", "9b", 0.188, 0.812, 0.8898]], "relaxed_in": "r²SCAN", "starting_structure": "a calculated one from the Alexandria database"}, "ground_state": {"method": "r²SCAN", "program": "dft", "energy_above_hull_meV_per_atom": 104, "magnetic_order": "none"}, "run_times": {"this_property": ["HSE06 single point (5 atoms, 32 k-points): 8 s on 16 vCPUs (Intel Xeon).", "HSE06 DFPT permittivity and Born charges with their ground state (5 atoms, 32 k-points, further k-points of its own for the field's response): 19 s on 16 vCPUs (Intel Xeon).", "Together these used 7.2 vCPU-minutes."]}}